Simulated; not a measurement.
{"formula": "FeNi4", "space_group": "Immm", "property": "optical response and colour of a metal", "method": {"name": "r²SCAN", "program": "dft", "known_error": "In our tests on 21 metals, its reflectance near 633 nm missed the measured one by 4 percentage points in the median, but by 19 to 28 in copper, TiN and AuAl₂, and in an earlier test by 38 in VN."}, "notes": ["The spectrum is that of independent particles, without local fields or spin–orbit coupling. The free electrons' damping isn't calculated, but taken as 0.1 eV. The transitions between bands are smeared by 0.1 eV, and their lifetimes, which would smooth peaks and dips, are left out.", "A reflectance is a flat surface's at normal incidence, and the colour is that of its mirror reflection in daylight. They and ε are means over polarisations. The film is free-standing and has that mean ε, and the sunlight is AM1.5G. The sphere is far smaller than the wavelength, and a value for a range is a mean over photon energy.", "These are the figures of the magnetic order that is given, and can change much with that order. The plasma energy and colour can be far off if the moments are false.", "The lowest plasmon is taken as the first energy at which ε₁ rises through zero with an ε₂ under 2, or under 5 if that zero is sharp. The strongest peak of energy loss can lie far higher. Over 8 eV ε₁ often grazes zero, so the plasmon can be many eV wide, and another zero could have counted. Its energy hasn't been tested against measurement.", "The remaining notes are on the crystal's structure and ground state.", "Another structure of this formula, one from Alexandria in space group I4/m, lies 8 meV per atom below the crystal.", "r²SCAN puts the magnetic metals Cr, Fe and Co too low in energy beside many of their compounds, so one that has been made can seem unstable, most of all where that element is among its competing phases.", "r²SCAN can give a metal moments that are too large, or that the real one lacks, and can choose the wrong order."], "values": {"unscreened_plasma_energy_of_free_electrons_eV": 6.56, "least_unscreened_plasma_energy_over_polarisations_eV": 6.13, "polarisation_of_plasmon_and_onset": "along a", "lowest_plasmon_eV": 11.62, "interband_onset_eV": null, "reflectance_percent": {"450 nm": 66, "550 nm": 65, "633 nm": 66, "650 nm": 66}, "permittivity_at_633_nm": {"ε1": -9.7, "ε2": 26}, "interband_ε2": {"0.5 eV": 53, "0.75 eV": 45, "1 eV": 32, "1.25 eV": 28, "1.5 eV": 29, "2 eV": 25, "3 eV": 13, "5 eV": 4.8}, "plasmonic_quality_−ε1/ε2_at_633_nm": 0.37, "colour_CIELAB": {"L*": 85, "a*": 0, "b*": -1, "C*": 1}, "sunlight_absorbed_by_an_opaque_piece_percent": 30, "daylight_through_a_10_nm_film_percent": 17, "width_of_hyperbolic_range_eV": 0.0, "absorption_of_a_small_sphere_in_water_um2_per_um3": {"400 to 700 nm": 12, "700 to 1350 nm": 4.0}, "mean_interband_ε2_from_800_to_2500_nm": 36}, "structure": {"cell": {"a": 2.477, "b": 3.497, "c": 12.428}, "sites": [["Fe", "2a", 0, 0, 0], ["Ni", "4i", 0, 0, 0.2015], ["Ni", "4i", 0, 0, 0.3988]], "relaxed_in": "r²SCAN", "starting_structure": "a calculated one from the Alexandria database"}, "ground_state": {"method": "r²SCAN", "program": "dft", "energy_above_hull_meV_per_atom": 52, "magnetic_order": "ferromagnetic"}, "notes_on_the_results": {"notes": ["The free electrons' plasma energy is 6.56 eV (7.3 along a, 6.2 along b and 6.1 along c). The plasmon is given for light polarised along a, where the crystal conducts best. That polarisation's ε₁ first rises through zero at 10.36 eV, but with an ε₂ of 2.2 that is too damped to count as a plasmon. With such a loss a zero counts only if its width is under a fifth of its energy, and this one's width is 7.22 eV. The lowest zero that is sharp, or has little loss, is the plasmon at 11.62 eV.", "Up to 8 eV, the mean ε₂ of the transitions between bands has a local peak of 5.3 at 6.8 eV. For light polarised along a, the ε₂ of the transitions between bands is already over 1 at 0.3 eV, the lowest energy that is looked at, so no onset is given. A clear window, in which it stays under 1 just above the plasmon, is looked for only where the plasmon lies under 5 eV.", "At 633 nm, depending on the polarisation, it reflects 67% along a, 64% along b and 66% along c, a contrast of 3 points.", "The absorption of a small sphere of it in water has no strong, clear peak between 0.5 and 5 eV, but rises to 103 μm² per μm³ by 5 eV. The sphere's plasmon needs ε₁ near −3.5 and a small ε₂."]}, "run_times": {"this_property": ["r²SCAN single point with independent-particle optics (5 atoms, 1,620 k-points, 44 empty bands, spin-polarised): 23 min on 4 vCPUs (AMD EPYC)."]}}